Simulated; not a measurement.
{"material": "amorphous SiO₂/largely crystalline HfO₂ with an oxide layer of 50% Li and 50% Sc", "family": "dipole layers between amorphous silica and largely crystalline hafnia", "design": {"dopant": "Sc", "codopant": "Li", "share": 50}, "added_cations_1e14_per_cm2": {"Li": 3.63, "Sc": 3.63}, "method": "Learned potentials made this structure. NEP89 quenched the two films, and PET-MAD relaxed them, and then, with every mass set to 25 u, melted the middle of the stack at 5000 K, held it at 3200 K for 4.5 ps, cooled it to 1400 K in 9 ps and then to 100 K, and relaxed it. r²SCAN at 500 eV (PAW, Γ point, dipole correction) then relaxed it for up to 12 steps, towards 0.12 eV/Å. Atoms tagged 0 stayed where the potentials put them, and those tagged 2 moved as one body. The undoped stacks' and crystalline oxides' values were calculated beforehand in the DFT code, with the same PAW files. A threshold shift is the vacuum step of a blank, which is the same stack with a layer of HfO₂, less this stack's.", "check_against_measurements": "This method missed its check: for six elements, differences between mean shifts were 0.32 V off, where 0.25 was allowed and predicting no change gives 0.44. That supports a large change's direction, and not its size. The other quantities are unchecked. No measured shift was compared for Li. Measured with Sc alone, in other stacks: −0.05 V for a whole film of its oxide, with fixed charge taken out (Adachi et al., ECS Transactions 11(4), 157, 2007).", "limits": "There is no silicon channel, gate metal or fixed charge, and the layer was put at the interface by hand. The potentials have no explicit long-range electrostatics. PET-MAD's energies favour large dipoles more than r²SCAN's do, so it probably exaggerates differences between layers. The slab's free faces can set its gap. The melt's height is fixed by an assumed volume for each oxide, which the added thickness mostly repeats.", "note": "This is one small glass. Its step scatters from glass to glass by 0.6 to 1.2 V, depending on the layer, so only the mean of many is a prediction. A state's shares are as the DFT code divides it among the atoms, and another division would give other shares.", "zero_of_the_shifts": "The blank only adds HfO₂ to HfO₂, which should shift nothing, yet its vacuum step lies 0.26 ± 0.05 V from that of the stack with no layer, for an unknown cause. So the zero of these shifts is unsure by about that much, and those from the blank were mostly more negative than the measured ones.", "threshold_shift_of_all_cells_V": {"mean": -0.654, "standard_error": 0.082, "cells": 128, "mean_from_the_stack_with_no_layer": -0.389}, "r2SCAN": {"vacuum_step_hafnia_less_silica_eV": 0.294, "slab_gap_eV": 4.058, "highest_filled_state_shares": {"Si": 0.0, "O": 0.94, "Hf": 0.06, "Li": 0.0, "Sc": 0.0}, "lowest_empty_state_shares": {"Si": 0.19, "O": 0.57, "Hf": 0.02, "Li": 0.04, "Sc": 0.18}, "threshold_shift_V": -1.834, "largest_force_left_eV_per_angstrom": 0.113, "dopants": {"Li": {"effective_coordination_number": 3.21, "oxygen_bond_angstrom": 1.943, "share_of_its_oxygens_on_Si": 0.86, "share_of_its_oxygens_on_Hf": 0.36}, "Sc": {"effective_coordination_number": 5.08, "oxygen_bond_angstrom": 2.11, "share_of_its_oxygens_on_Si": 0.58, "share_of_its_oxygens_on_Hf": 0.58}}, "Si_O_Si_bridges": 41, "oxygens_on_one_Si": 15, "O_O_bonds": 0}, "structure_from_the_learned_potentials": {"cell_angstrom": [10.5, 10.5, 29.0], "elements": "Si O Si O O O O Si Si Si O Si Si O O O O O Si O O O Si Si O O Si O O Si Si O Si O O O O O Si O O Si O O O O O Si Si O O O O Si Si O O O O O O Si Si O O O O Si O Si O O O Hf Hf O Hf Hf O Hf Hf O O O O O O O O O Hf Hf Hf O O O O O O O Hf Hf Hf Hf O O O O Hf O O O Hf O O Hf O O O O O Hf O O O O O Hf O O O O Hf O Hf Hf Hf Hf O O O O O Hf O Li Li Li O O O Sc O Li O Sc O Sc Sc O", "tags": "1111100100001101100111010101011000010011100001010010110000011100101110112221112112112111112221111212111212121111121222121121221211121111121112211111111111111111", "positions_angstrom": [[6.647, 5.3, 9.95], [0.837, 0.617, 12.757], [1.081, 4.144, 11.147], [3.353, 1.622, 12.656], [5.595, 0.343, 12.724], [4.228, 0.771, 6.432], [3.615, 0.023, 8.787], [10.297, 6.752, 10.587], [8.544, 1.323, 6.548], [1.654, 8.799, 7.052], [7.317, 7.693, 6.529], [6.32, 3.353, 6.584], [7.632, 7.273, 12.065], [7.342, 3.76, 9.978], [10.498, 6.438, 8.973], [2.509, 0.002, 14.82], [6.777, 3.053, 16.551], [3.289, 8.769, 6.883], [4.272, 9.977, 7.402], [6.932, 5.974, 11.363], [0.451, 6.861, 13.561], [7.999, 6.89, 13.572], [1.027, 1.058, 6.263], [6.425, 2.35, 9.674], [3.034, 5.487, 8.449], [7.196, 0.913, 9.961], [7.544, 6.204, 7.172], [1.107, 7.561, 11.041], [8.376, 9.32, 8.412], [4.958, 1.813, 12.376], [2.169, 1.086, 13.661], [3.107, 3.1, 7.558], [0.102, 6.146, 7.394], [7.594, 2.522, 5.999], [7.888, 10.376, 6.132], [0.106, 2.66, 11.241], [9.104, 5.886, 6.865], [1.35, 9.315, 8.594], [1.146, 5.455, 13.956], [9.699, 0.238, 10.468], [10.242, 5.164, 11.015], [2.081, 4.222, 8.093], [1.308, 1.248, 7.869], [0.946, 4.78, 7.086], [2.177, 1.953, 5.485], [1.061, 4.247, 12.869], [8.712, 1.345, 8.192], [5.35, 9.249, 13.025], [7.343, 9.203, 7.132], [6.665, 4.953, 6.592], [5.226, 2.239, 10.777], [1.139, 9.95, 6.005], [3.866, 8.713, 12.706], [3.62, 5.64, 9.976], [8.544, 0.18, 9.316], [5.803, 9.532, 7.524], [6.145, 2.661, 8.062], [0.892, 7.412, 6.744], [7.179, 6.339, 8.751], [1.633, 2.305, 14.593], [1.34, 3.745, 9.471], [0.399, 1.063, 11.27], [2.012, 0.276, 8.98], [4.918, 3.121, 5.747], [2.603, 5.002, 11.135], [10.025, 1.533, 5.903], [1.758, 0.735, 10.45], [8.995, 9.903, 16.319], [5.083, 4.95, 9.846], [3.613, 2.255, 6.258], [3.701, 7.153, 10.477], [8.944, 7.519, 11.086], [2.152, 9.502, 21.666], [9.158, 7.83, 22.796], [0.419, 5.394, 21.188], [0.243, 2.884, 16.813], [9.142, 2.389, 20.443], [8.767, 2.332, 16.619], [9.168, 4.404, 21.693], [3.837, 5.964, 15.882], [5.475, 7.761, 18.95], [7.409, 6.585, 22.924], [4.686, 4.152, 15.995], [7.415, 0.871, 20.421], [5.657, 1.438, 22.37], [0.233, 5.031, 15.243], [7.305, 8.652, 19.418], [7.599, 6.126, 19.212], [2.697, 2.449, 17.768], [5.655, 1.424, 18.752], [3.9, 0.103, 22.203], [7.401, 0.102, 22.215], [5.656, 7.839, 22.79], [5.789, 6.665, 17.179], [3.87, 3.359, 20.331], [5.671, 2.909, 13.326], [0.765, 8.448, 19.121], [3.911, 9.025, 23.506], [8.686, 8.648, 15.368], [9.159, 1.434, 22.386], [2.113, 9.972, 19.412], [1.591, 1.416, 16.416], [4.648, 2.596, 17.385], [3.919, 5.397, 21.186], [3.32, 7.713, 16.814], [2.158, 1.438, 22.368], [9.718, 6.725, 17.154], [2.148, 6.931, 20.989], [6.979, 4.951, 17.708], [3.47, 0.777, 20.305], [7.645, 5.586, 15.713], [5.584, 3.99, 18.665], [2.138, 2.513, 20.674], [5.669, 4.411, 21.683], [8.422, 3.085, 14.676], [0.398, 0.1, 22.213], [5.649, 6.93, 20.984], [3.909, 6.583, 22.927], [8.841, 4.14, 17.727], [0.404, 9.02, 23.515], [8.749, 1.577, 18.539], [7.17, 0.028, 18.528], [7.398, 9.023, 23.515], [3.969, 6.078, 19.266], [2.168, 4.408, 21.685], [0.409, 6.579, 22.933], [7.502, 3.472, 20.233], [7.424, 5.395, 21.186], [0.396, 3.384, 20.073], [10.148, 0.515, 16.043], [3.574, 8.591, 19.333], [5.658, 9.503, 21.654], [6.581, 4.019, 14.763], [2.178, 5.482, 17.18], [0.226, 4.866, 17.365], [9.269, 7.652, 18.956], [5.728, 2.576, 20.492], [2.155, 7.834, 22.795], [5.593, 9.384, 17.672], [5.368, 6.119, 14.5], [0.652, 0.776, 20.282], [9.162, 6.927, 20.988], [9.152, 9.498, 21.669], [2.309, 6.996, 18.663], [0.477, 5.887, 19.193], [10.364, 3.162, 14.154], [2.236, 7.971, 9.669], [6.184, 0.519, 15.172], [6.544, 8.488, 12.16], [9.026, 9.39, 17.861], [5.571, 9.1, 14.662], [6.613, 7.359, 15.284], [2.301, 10.309, 17.48], [9.256, 3.629, 10.216], [7.674, 0.426, 16.392], [2.676, 7.248, 12.302], [4.642, 1.071, 16.113], [9.453, 6.778, 15.015], [3.954, 9.697, 16.297], [2.704, 5.91, 14.157]]}, "structure_after_r2SCAN": {"cell_angstrom": [10.5, 10.5, 29.0], "elements": "Si O Si O O O O Si Si Si O Si Si O O O O O Si O O O Si Si O O Si O O Si Si O Si O O O O O Si O O Si O O O O O Si Si O O O O Si Si O O O O O O Si Si O O O O Si O Si O O O Hf Hf O Hf Hf O Hf Hf O O O O O O O O O Hf Hf Hf O O O O O O O Hf Hf Hf Hf O O O O Hf O O O Hf O O Hf O O O O O Hf O O O O O Hf O O O O Hf O Hf Hf Hf Hf O O O O O Hf O Li Li Li O O O Sc O Li O Sc O Sc Sc O", "tags": "1111100100001101100111010101011000010011100001010010110000011100101110112221112112112111112221111212111212121111121222121121221211121111121112211111111111111111", "positions_angstrom": [[6.682, 5.256, 9.923], [0.852, 0.786, 12.757], [1.107, 4.086, 11.052], [3.459, 1.515, 12.487], [5.625, 0.13, 12.398], [4.228, 0.771, 6.432], [3.615, 0.023, 8.787], [10.404, 6.768, 10.575], [8.544, 1.323, 6.548], [1.654, 8.799, 7.052], [7.317, 7.693, 6.529], [6.32, 3.353, 6.584], [7.76, 7.188, 11.982], [7.36, 3.716, 9.961], [10.498, 6.438, 8.973], [2.683, -0.187, 14.59], [7.156, 2.57, 16.327], [3.289, 8.769, 6.883], [4.272, 9.977, 7.402], [7.145, 5.809, 11.344], [0.807, 6.514, 13.442], [8.211, 6.825, 13.459], [1.027, 1.058, 6.263], [6.458, 2.326, 9.638], [3.034, 5.487, 8.449], [7.198, 0.887, 9.95], [7.544, 6.204, 7.172], [1.191, 7.597, 11.031], [8.376, 9.32, 8.412], [5.058, 1.634, 12.209], [2.345, 0.998, 13.553], [3.107, 3.1, 7.558], [0.102, 6.146, 7.394], [7.594, 2.522, 5.999], [7.888, 10.376, 6.132], [-0.019, 2.654, 11.102], [9.104, 5.886, 6.865], [1.35, 9.315, 8.594], [1.434, 5.062, 13.854], [9.688, 0.189, 10.478], [10.337, 5.19, 11.067], [2.081, 4.222, 8.093], [1.308, 1.248, 7.869], [0.946, 4.78, 7.086], [2.177, 1.953, 5.485], [1.239, 3.907, 12.721], [8.712, 1.345, 8.192], [5.457, 9.092, 12.908], [7.343, 9.203, 7.132], [6.665, 4.953, 6.592], [5.21, 2.203, 10.657], [1.139, 9.95, 6.005], [3.966, 8.508, 12.749], [3.65, 5.677, 9.947], [8.544, 0.18, 9.316], [5.803, 9.532, 7.524], [6.145, 2.661, 8.062], [0.892, 7.412, 6.744], [7.179, 6.339, 8.751], [2.031, 2.216, 14.581], [1.411, 3.675, 9.457], [0.358, 1.087, 11.238], [2.012, 0.276, 8.98], [4.918, 3.121, 5.747], [2.602, 5.059, 11.077], [10.025, 1.533, 5.903], [1.73, 0.725, 10.445], [9.468, 9.603, 16.149], [5.111, 4.968, 9.846], [3.613, 2.255, 6.258], [3.783, 7.176, 10.443], [9.027, 7.523, 11.0], [2.587, 9.117, 21.42], [9.593, 7.446, 22.55], [0.854, 5.009, 20.942], [0.668, 2.555, 16.777], [9.6, 2.03, 20.25], [9.207, 1.966, 16.478], [9.603, 4.02, 21.447], [4.178, 5.678, 15.697], [5.856, 7.422, 18.75], [7.844, 6.201, 22.678], [5.205, 3.947, 15.88], [7.821, 0.498, 20.183], [6.091, 1.054, 22.124], [0.462, 4.686, 15.092], [7.693, 8.302, 19.18], [7.998, 5.754, 18.96], [3.061, 2.103, 17.868], [6.074, 1.107, 18.503], [4.334, -0.282, 21.957], [7.835, -0.282, 21.968], [6.091, 7.454, 22.543], [6.192, 6.403, 16.977], [4.341, 2.979, 20.109], [5.922, 2.618, 13.156], [1.172, 8.085, 18.903], [4.346, 8.64, 23.26], [9.202, 8.376, 15.171], [9.594, 1.05, 22.14], [2.512, 9.606, 19.201], [2.057, 1.153, 16.316], [4.993, 2.348, 17.302], [4.354, 5.012, 20.94], [3.644, 7.412, 16.636], [2.593, 1.054, 22.122], [9.977, 6.38, 16.936], [2.582, 6.547, 20.743], [7.319, 4.66, 17.413], [3.914, 0.378, 20.067], [7.852, 5.232, 15.344], [6.055, 3.678, 18.483], [2.594, 2.138, 20.364], [6.104, 4.026, 21.437], [8.836, 2.653, 14.409], [0.833, -0.284, 21.967], [6.084, 6.546, 20.738], [4.343, 6.199, 22.681], [9.16, 3.819, 17.41], [0.839, 8.636, 23.268], [9.165, 1.235, 18.341], [7.572, -0.325, 18.303], [7.833, 8.639, 23.269], [4.382, 5.714, 19.008], [2.603, 4.024, 21.439], [0.844, 6.195, 22.687], [7.95, 3.082, 20.028], [7.859, 5.01, 20.94], [0.825, 3.044, 19.825], [10.59, 0.252, 15.902], [3.981, 8.236, 19.113], [6.093, 9.119, 21.408], [7.059, 3.5, 14.581], [2.508, 5.15, 16.97], [0.569, 4.53, 17.188], [9.646, 7.302, 18.742], [6.194, 2.187, 20.307], [2.59, 7.449, 22.549], [5.972, 9.069, 17.406], [5.42, 6.366, 14.323], [1.066, 0.416, 20.041], [9.596, 6.543, 20.742], [9.587, 9.113, 21.423], [2.692, 6.637, 18.465], [0.831, 5.564, 18.965], [10.688, 2.65, 13.868], [2.403, 8.191, 9.824], [6.466, 0.308, 15.216], [6.614, 8.321, 12.013], [9.46, 9.073, 17.684], [5.875, 9.065, 14.508], [6.859, 7.238, 15.129], [2.649, 9.954, 17.272], [8.963, 3.82, 11.069], [8.105, 0.072, 16.201], [2.734, 7.074, 12.328], [4.732, 0.868, 15.984], [9.711, 6.455, 14.849], [4.28, 9.372, 16.13], [2.985, 5.463, 14.035]]}, "run_times": ["melt and quench of 2 cells with the learned potential PET-MAD, 64 runs (160 atoms): 2,253 to 5,041 s each on 4 vCPUs (AMD EPYC, Intel Xeon).", "r²SCAN relaxation, 128 runs (160 atoms): 98 to 742 s each on 16 vCPUs (AMD EPYC, Intel Xeon).", "HSE06 single point, 4 runs (160 atoms): 437 to 565 s each on 16 vCPUs (AMD EPYC)."]}